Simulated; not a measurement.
{"formula": "MgTiO3", "space_group": "R-3", "property": "core-level shift in X-ray photoemission", "of": {"line": "Ti 2p", "reference": "titanium, in space group 194"}, "method": {"name": "r²SCAN without spin–orbit coupling, with a core electron taken out of one atom in a supercell of 80 atoms, and the valence electrons relaxed (ΔSCF). Our own script subtracts the reference crystal's result", "program": "VASP 6.6.1, with our DFT code and pydefect 0.10.1 for a charged supercell's images", "known_error": "In our tests on 16 lines of oxides with a gap, 11 shifts were 0.4 to 1.5 eV above the measured ones, by 1.1 on average, and the others, which were Ti's and those of the narrow-gap Bi₂O₂Se, were up to 0.8 below them."}, "notes": ["The hole leaves the supercell charged. The screening part includes a correction of +0.51 eV for its periodic images, with the electrons' permittivity of 3.6 to 4.8 that our DFT code gives in r²SCAN.", "Counted from the valence band's top, as the known error's measurements of such crystals are too, a shift tells as much of that top as of the atom's charge. Counted from the Fermi level, as most spectra are, the line would lie higher by up to that top's real distance from the conduction band. The top is r²SCAN's, whose error differs between kinds of state, so a small shift between two crystals with unlike tops may be the functional's.", "A positive shift is a higher binding energy than the reference's. The initial-state part is from the level's depth in the ground state, and the screening part is positive where the hole is screened less well than in the reference. Satellites, vibrations and surfaces are left out.", "The level's depth is from the crystal's own cell, and the screening part from two runs of the supercell with the same settings, with the hole and without. There the hole's atom is a species of its own, and the others may have softer PAW files.", "The reference was calculated at its measured structure.", "The remaining notes are on the crystal's structure and ground state.", "In a wide-gap oxide of Ti, V, Nb, Ta, Mo or W, the gap in r²SCAN is typically 0 to 15% below the measured edge of absorption, by our tests."], "values": {"binding_energy_from_the_valence_band_top_eV": 454.89, "binding_energy_shift_eV": 1.09, "initial_state_part_eV": -1.0, "screening_part_eV": 2.09, "counted_from": "the valence band's top", "reference_counted_from": "the Fermi level"}, "structure": {"cell": {"a": 5.054, "c": 13.879}, "sites": [["Mg", "6c", 0, 0, 0.1454], ["Ti", "6c", 0, 0, 0.356], ["O", "18f", 0.0177, 0.3717, 0.92]], "relaxed_in": "r²SCAN", "starting_structure": "a measured one from the Crystallography Open Database"}, "ground_state": {"method": "r²SCAN", "program": "our DFT code", "energy_above_hull_meV_per_atom": 0, "magnetic_order": "none"}, "run_times": {"this_property": ["Our DFT code, r²SCAN DFPT permittivity and Born charges with their ground state (10 atoms, 98 k-points, 98-point k-mesh for the density and further k-points of its own for the field's response): 7 s on 16 vCPUs (AMD EPYC).", "pydefect, image-charge correction: 2 s on 4 vCPUs (Intel Xeon).", "Its runs, timed or not, include those on its reference."]}}